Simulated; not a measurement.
{"formula": "LaYPd5Ge2", "space_group": "P4/mmm", "property": "electric field gradients and quadrupole couplings", "method": {"name": "r²SCAN", "program": "our DFT code", "known_error": "In our tests on 74 crystals, 83 quadrupole couplings of various elements lay typically 10% from the measured ones, and within 25% four times in five, though small ones can be far off."}, "notes": ["The gradients are for atoms at rest. Vzz is the tensor's principal value of largest size. A coupling is the size of eQVzz/h, for the isotope's tabulated quadrupole moment Q (Stone, IAEA, INDC(NDS)-0833, 2021). A site's number counts its element's sites in the structure's order."], "caution": "Some of these results are doubtful; see the notes after them.", "values": {"sites": {"La": {"Vzz_1e21_V_per_m2": 1.04, "asymmetry": 0.0, "Vzz_axis": "along c", "isotope": "139La", "quadrupole_coupling_size_MHz": 5.21, "highest_NQR_line_MHz": 1.12}, "Y": {"Vzz_1e21_V_per_m2": -2.66, "asymmetry": 0.0}, "Pd1": {"Vzz_1e21_V_per_m2": -8.8, "asymmetry": 0.0, "isotope": "105Pd", "quadrupole_coupling_size_MHz": 140, "highest_NQR_line_MHz": 42.1}, "Pd2": {"Vzz_1e21_V_per_m2": -4.53, "asymmetry": 0.57, "isotope": "105Pd", "quadrupole_coupling_size_MHz": 72.3, "highest_NQR_line_MHz": 20.6}, "Ge": {"Vzz_1e21_V_per_m2": 5.87, "asymmetry": 0.0, "isotope": "73Ge", "quadrupole_coupling_size_MHz": 27.8, "highest_NQR_line_MHz": 4.64}}}, "structure": {"cell": {"a": 4.261, "c": 9.132}, "sites": [["La", "1a", 0, 0, 0], ["Y", "1b", 0, 0, 0.5], ["Pd", "1c", 0.5, 0.5, 0], ["Pd", "4i", 0, 0.5, 0.2307], ["Ge", "2h", 0.5, 0.5, 0.3677]], "relaxed_in": "r²SCAN", "starting_structure": "a calculated one from the Alexandria database"}, "ground_state": {"method": "r²SCAN", "program": "our DFT code", "energy_above_hull_meV_per_atom": 62, "magnetic_order": "none"}, "notes_on_the_results": {"notes": ["At La, a coarser mesh of k-points changes the gradient by 9%.", "The gradient at Pd1 and Pd2 is what is left of large parts that cancel. In our repeats of gradients over 0.3 × 10²¹ V/m² that passed our other checks, our DFT code's and VASP's sizes differed by over a quarter at 3 of 36 sites of Pd and 12 of 55 of Pt.", "At Y, Pd1, Pd2 and Ge, a coarser mesh of k-points may change the gradient by up to a quarter, or by 0.04 × 10²¹ V/m² where it is small."]}, "run_times": {"this_property": ["Our DFT code, r²SCAN single point with electric field gradients (9 atoms, 2,352 k-points): 12 s on 16 vCPUs (AMD EPYC).", "Our DFT code, r²SCAN single point with electric field gradients (9 atoms, 1,152 k-points): 40 s on 4 vCPUs (Intel Xeon).", "Together these used 5.9 vCPU-minutes."]}}